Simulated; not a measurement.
{"step": "NiCp(NO)* → Ni(cyclo[CCHCHCHCH])(NO)* + H*", "covered_by": "I*, 5 in the cell, or 4.8 a nm²", "abbreviations": {"Cp": "cyclopentadienyl, C5H5"}, "face": "δ-Ni₂Si(100)", "about": "Part of a network of reactions for the thermal atomic layer deposition of Ni2Si on itself. The slab was cut from the crystal at rev-vdW-DF2's lattice (a = 5.016, b = 3.715, c = 7.040 Å), and is 6.9 Å thick, with its lowest 44% of atoms held and Ni outermost. In rev-vdW-DF2 it had the lowest surface energy, by only 1 to 3%, of 57 endings of 9 low-index faces that aren't polar, each in its smallest cell, at chemical potentials midway between those of the film's equilibria with its two neighbouring solids. In rev-vdW-DF2's tests of this slab with Cl, CO and an adatom, a finer k-mesh than the energies' moved an energy of adsorption by up to 0.007 eV (0.5%), a wider cell (where the site was the same) by 0.009 eV (0.7%), and more held layers by 0.07 eV (5.0%), where the percentages are of those energies' mean size. The film is taken to be this form of the crystal, though it may grow in another, or be amorphous.", "method": "Plane-wave PAW DFT in our DFT code. rev-vdW-DF2 made the structures and vibrations, from starts that learned potentials proposed, and r²SCAN+rVV10, optB88-vdW and RPBE are single points on those structures. optB88-vdW is close kin to rev-vdW-DF2, so their agreement shows little. RPBE has no dispersion, so it binds large fragments too weakly, to the slab and to each other. A star marks what is adsorbed. Energies are electronic, with no zero-point energy unless they say so. PET-MAD ran with D3 dispersion. The slab is Ni48Si24, with its lowest 32 atoms held, in a cell of 1.05 nm² by 25 Å, with a dipole correction. Its k-mesh is 2×2 shifted for structures and 3×3 for energies, which are extrapolated from a Gaussian smearing of 0.2 eV. Each energy had a search for lower electronic states. rev-vdW-DF2's also tested for a magnet, and the other methods have spin only where it found one. In a bond or a structure the slab's atoms are marked (s) and the layer's (l), and z is from the slab's highest atom under the layer alone. Atoms count as bonded within 1.22 times the sum of their covalent radii plus 0.1 Å, and hollows of different stacking aren't told apart. Wavenumbers are with the slab held still, so by the reduced mass the stretch of a bond to one of its atoms is too low, by up to about half where that atom is much the lighter. The layer is held still too, so the stretch of a heavy atom's bond to one of its light atoms can be several times too low. The layer's copies are spectators, and whatever the equation names is added to them. Every structure has that same count, which stay whole on the slab but are arranged anew, and its energy is taken against the layer alone, as its own search arranged it, which needn't be the lowest way. What is added can squeeze the spectators into the rest of a small cell, which can cost more than on a wide face at this coverage. Only a metal atom that is added, bare or in a complex, may bond to spectators, and not if one of its ligands is their like. Any other bond to one counts as another species, and so as another step. Whether such a layer would form, or last at a process's temperature, isn't tested here. Each reactant and product is at its lowest found, in a cell of its own with the whole layer. But NiCp(NO)* was sought by landing the free molecule, so a lower form may lie behind a barrier. A path may pass through such a form, and the values still count from the given one.", "the_layer_alone_in_rev-vdW-DF2": {"copies_by_their_bonds": {"I to 2 Ni": 3, "I to 1 Ni and 1 Si": 2}}, "search": "The learned potential PET-MAD began 18 scans and 40 guesses with the bonds half made, tried tops in 80 further arrangements of the spectators, and refined the lowest. DFT tried 3 of its lowest paths, and a lower one may exist. Moves between sites, of the spectators too, are taken to be faster than the step.", "known_errors": ["Against 15 barriers of small molecules on Ru, Rh, Ir and NiAl, derived from measurements (three are those of functionals that match molecular beams, one of them RPBE), the mean absolute error was 0.41 eV (46% of the mean size) in rev-vdW-DF2, 0.50 (55%) in r²SCAN+rVV10, 0.35 (39%) in optB88-vdW and 0.16 (18%) in RPBE. On average rev-vdW-DF2 put the 7 from the gas 0.56 eV (77%) too low, the 5 splittings on the surface 0.29 eV (31%) too low and the 3 recombinations 0.28 eV (22%) too high. In rev-vdW-DF2, 29 differences between them of over 0.2 eV (0.87 on average) were 58% off, and 86% had the right sign. So rev-vdW-DF2 missed our pass mark (0.2 eV and 25%, with differences under 50% off and 85% right in sign). RPBE met it. Trends between faces are barely tested. No measured case had a halogen, a precursor or a large ligand, or was on Mo or a silicide.", "In all 26 whole reactions that were checked against tabulated enthalpies (of metal halides, carbonyls and RuO₄), all four methods put the way from the gaseous precursor to the film too far uphill, by a mean 1.6 to 1.9 eV a molecule (47% to 57% of the mean size). Their spread doesn't show this error, and how it's shared among the steps is unknown.", "That check is of clean faces. Among spectators only two values were checked, water's binding among O on Ru and CO's barrier to burning among O on Rh (with 0.44 of a layer, against the measured 0.5), and the mean absolute error was 0.18 eV (20% of the mean size) in rev-vdW-DF2, 0.33 (37%) in r²SCAN+rVV10, 0.18 (21%) in optB88-vdW and 0.27 (30%) in RPBE. These are too few for a pass.", "A lower arrangement may exist. A fragment that is no step's reactant has seldom had such a start.", "Of 161 random states and tops on covered faces, a search twice as long from another seed found one lower by over 0.1 eV for 29 (18%), by 1.12 eV at most, and only a higher one for 25. It found one for 1 of the 2 that had none.", "In 14 random cases with no spin in the narrower cells, VASP's r²SCAN+rVV10 gave the saddles' heights over their two ends within 0.008 eV of this program's on average (1.0% of their mean size), and 0.04 eV at worst."], "outcome": "The top is a saddle that was converged on DFT's forces, with a negative curvature along its mode. DFT relaxations from its two sides gave the structures before and after it. Those could stop at 0.05 eV/Å, so either may be a shelf and no true minimum.", "top_above_the_reactants_eV": {"covered": {"rev-vdW-DF2": 1.34, "r²SCAN+rVV10": 1.4, "optB88-vdW": 1.31, "RPBE": 1.11, "range": "0.29 eV, 22% of their mean size (0.09 eV without RPBE)"}, "clean": {"rev-vdW-DF2": 1.07, "r²SCAN+rVV10": 1.05, "optB88-vdW": 1.21, "RPBE": 1.22}}, "top_above_the_free_molecule_eV": {"covered": {"rev-vdW-DF2": -0.08, "r²SCAN+rVV10": -0.39, "optB88-vdW": -0.2, "RPBE": 1.82, "range": "2.21 eV, 355% of their mean size (0.31 eV without RPBE)", "signs": "differ, but only by RPBE's"}, "clean": {"rev-vdW-DF2": -1.87, "r²SCAN+rVV10": -2.22, "optB88-vdW": -1.66, "RPBE": -0.12}}, "rise_of_the_top_from_the_clean_face_eV": {"rev-vdW-DF2": 1.78, "r²SCAN+rVV10": 1.83, "optB88-vdW": 1.47, "RPBE": 1.94, "range": "0.47 eV, 27% of their mean size (0.36 eV without RPBE)", "signs": "agree"}, "entrance": "PET-MAD pressed the molecule through the layer onto the slab and lifted it off in several ways, and DFT relaxed only the highest point of the lowest one or two, with the height of its centre held and springs that keep its bonds from stretching far, which can raise it. A point whose layer then moved by over 0.8 Å is passed over, so the easiest way in may be lower. It lay 3.9 Å from the slab, and at -0.22 eV against the free molecule in rev-vdW-DF2. So no clear barrier over the gas was seen, but the potential may hide one further in.", "rates": {"about": "By transition-state theory, at kT/h over the highest in free energy of the top and the two sides, with no tunnelling, diffusion or count of equivalent paths. Where two fragments meet, a constant is per site, and is to be multiplied by both coverages. The adsorbate's atoms vibrate harmonically on a rigid slab, with imaginary modes and those under 50 cm⁻¹ raised to that, which understates the entropy of what is loosely bound. They leave out the layer's own vibrations and the entropy of its arrangements. The products apart have no energy here, so no rise to them is counted.", "°C": [200, 300, 400], "forward": {"rev-vdW-DF2_zero_point_change_to_the_top_eV": -0.15, "rev-vdW-DF2_prefactor_over_the_top_at_300_°C_per_s": "6.2e+12", "log10_rate_constant_per_s": {"rev-vdW-DF2": [0.0, 2.3, 3.9], "r²SCAN+rVV10": [-0.7, 1.7, 3.5], "optB88-vdW": [0.4, 2.6, 4.2], "RPBE": [2.4, 4.3, 5.6], "range": [3.1, 2.6, 2.1], "range_without_RPBE": [1.1, 0.9, 0.7]}}, "from_the_gas": {"about": "Of an ideal gas that is trapped at every collision, and then either leaves or takes this step, on 15 sites a nm². It assumes a free way to where the path begins, which may be a ready hole in the layer, so the real chance may be orders of magnitude lower.", "collisions_per_site_and_s_at_10_Pa": [6500.0, 5900.0, 5500.0], "log10_chance_per_collision_if_the_way_in_is_free": {"rev-vdW-DF2": [-2.9, -3.2, -3.3], "r²SCAN+rVV10": [-0.2, -0.6, -1.1], "optB88-vdW": [-1.8, -2.2, -2.5], "RPBE": [-23.2, -19.9, -17.5], "range": [23.0, 19.3, 16.4], "range_without_RPBE": [2.7, 2.6, 2.2]}}}, "in_rev-vdW-DF2": {"apart": {"NiCp(NO)*": "Ni to 2 Ni and 1 Si; C to 1 Ni (×2); N to 1 Ni"}, "along_the_path": {"before": {"eV_against_the_top_on_the_structures_mesh": -1.25, "parting_C8–H9_Å": 1.09, "bonded": "Ni to 2 Ni and 1 Si; C to 1 Ni (×2); N to 1 Ni; Ni to a spectator's I"}, "top": {"eV_against_the_top_on_the_structures_mesh": 0.0, "parting_C8–H9_Å": 1.74, "bonded": "Ni to 1 Ni; C to 1 Ni; H to 1 Ni; N to 1 Ni; Ni to a spectator's I"}, "after": {"eV_against_the_top_on_the_structures_mesh": -0.16, "parting_C8–H9_Å": 2.27, "bonded": "Ni to 1 Ni; C to 1 Ni; H to 1 Ni and 1 Si; N to 1 Ni; Ni to a spectator's I"}}, "at_the_top": {"bonds_to_the_slab_Å": {"Ni1–Ni(s)": [2.53], "C8–Ni(s)": [1.9], "H9–Ni(s)": [1.48], "N12–Ni(s)": [1.77]}, "own_bonds_Å": {"Ni1–C2": 2.15, "Ni1–C4": 2.16, "C2–C4": 1.42, "Ni1–C6": 2.17, "C4–C6": 1.44, "Ni1–C8": 2.14, "C6–C8": 1.43, "Ni1–C10": 2.1, "C2–C10": 1.43, "C8–C10": 1.45, "Ni1–N12": 1.83, "N12–O13": 1.19}, "bader_charge_e": -0.16, "bader_charges_e": {"Ni1": 0.59, "C2": -0.08, "C4": -0.09, "C6": -0.1, "C8": -0.22, "C10": -0.11, "N12": -0.03, "O13": -0.39}, "work_function_eV": {"the_layer_alone": 5.03, "with_it": 4.65}, "wavenumbers_cm-1": "713i 68 89 107 129 153 177 221 243 269 279 336 368 433 444 523 567 578 782 796 806 827 853 887 1003 1021 1034 1119 1173 1274 1283 1363 1406 1603 1898 3111 3127 3140 3147", "to_the_nearest_spectators_Å": ["Ni1–I(l) 2.54", "H9–I(l) 3.26", "O13–I(l) 3.26"], "structure_Å": "Ni1 0.00 0.00 2.09; C2 -0.05 -1.28 3.81; H3 -0.79 -1.18 4.59; C4 1.21 -0.65 3.75; H5 1.62 0.03 4.50; C6 1.86 -1.03 2.53; H7 2.84 -0.69 2.20; C8 0.99 -1.88 1.79; H9 0.86 -3.37 0.90; C10 -0.21 -2.03 2.60; H11 -1.09 -2.61 2.32; N12 -1.75 0.46 1.83; O13 -2.57 0.62 2.68; Ni(s) -1.50 0.37 0.08; Ni(s) 1.22 -2.29 -0.05; I(l) 0.78 2.42 2.09; I(l) 3.34 -4.92 2.34; I(l) -5.54 1.65 1.82"}}, "notes": ["NiCp(NO)* is bound differently on the clean face (Ni to 3 Ni and 2 Si; C to 1 Ni (×4); N to 1 Ni), so the two faces' values are of unlike states.", "The two faces' tops are bound in unlike ways, so their difference includes a change of path.", "In RPBE the reactant lies above the free molecule at this structure, so barriers and rates from that state mean little there."], "doubts": ["Some of these results are doubtful; see the notes after them."], "notes_on_the_results": {"doubts": ["NiCp(NO)* on the clean face has a ring that lies on the slab, and holds its Ni by only one carbon, so it's well on the way to splitting."]}, "run_times": ["a search for a fragment's layers with the learned potential PET-MAD (82 atoms): 1,012 s on 16 vCPUs (AMD EPYC).", "anneals by molecular dynamics, and relaxations with a learned potential, and not DFT (77 atoms): 121 s on one shared H100.", "relaxations with a learned potential, and not DFT (77 atoms): 2 s on one shared H100.", "rev-vdW-DF2 relaxation of a slab in our DFT code, 5 runs (77 atoms): 70 to 148 s each on 16 vCPUs (AMD EPYC, Intel Xeon).", "rev-vdW-DF2 single point on a slab in our DFT code, with a search for lower electronic states, 4 runs (77 to 90 atoms): 33 to 470 s each on 16 vCPUs (AMD EPYC, Intel Xeon).", "a search for a fragment's poses with the learned potential PET-MAD (85 atoms): 647 s on 16 vCPUs (AMD EPYC).", "a search for a step's saddles with the learned potential PET-MAD, 2 runs (85 to 90 atoms): 1,396 to 1,948 s each on 16 vCPUs (AMD EPYC, Intel Xeon).", "a search for a fragment's poses among spectators with the learned potential PET-MAD (90 atoms): 1,092 s on 16 vCPUs (Intel Xeon).", "rev-vdW-DF2 search for a saddle and its ends in our DFT code, with the learned potential PET-MAD choosing the steps (90 atoms): 1,145 s on 16 vCPUs (AMD EPYC).", "r²SCAN+rVV10 single point on a slab in our DFT code, with a search for lower electronic states, 2 runs (77 to 90 atoms): 420 to 502 s each on 16 vCPUs (Intel Xeon).", "optB88-vdW single point on a slab in our DFT code, with a search for lower electronic states, 2 runs (77 to 90 atoms): 53 to 61 s each on 16 vCPUs (Intel Xeon).", "RPBE single point on a slab in our DFT code, with a search for lower electronic states, 2 runs (77 to 90 atoms): 64 to 92 s each on 16 vCPUs (Intel Xeon).", "rev-vdW-DF2 force constants of an adsorbate by finite differences in our DFT code, 3 runs (90 atoms): 472 to 544 s each on 16 vCPUs (AMD EPYC, Intel Xeon)."]}